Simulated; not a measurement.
{"formula": "PtSi", "space_group": "Pnma", "property": "dilute substitutional solute", "of": {"solute": "P"}, "method": {"name": "r²SCAN supercell, relaxed in a fixed cell and corrected for its strain", "program": "dft", "known_error": "In pure non-magnetic metals, plain r²SCAN missed 22 measured heats of solution by 0.13 eV on average and up to 0.5, 32 changes of volume by 0.6 Å³ and up to 3.8, with transition metals' the worst, and 18 bindings with a vacancy by 0.07 eV and up to 0.2, and all three heats at saturation were 0.3 to 0.7 eV too high; no compound was checked."}, "notes": ["One atom of P took the place of one of Si or Pt in a supercell of 64 atoms that repeats every 10.9 Å, and the atoms were relaxed in the fixed cell. Each of two unlike sites was calculated.", "No site between the atoms was calculated. Each relaxation kept its starting symmetry, so a lower form with less would have been missed. Zero-point motion and the entropy of vibrations are left out.", "The values leave out spin–orbit coupling."], "values": {"replaces": "Si", "heat_of_solution_from_its_element_eV": 0.68, "chemical_potential_of_the_replaced_atom_for_that_heat_from_its_element_eV": -0.44, "heat_of_solution_at_saturation_eV": 1.4, "change_of_volume_Å3_per_solute_atom": 1.0}, "structure": {"cell": {"a": 5.616, "b": 3.61, "c": 5.95}, "sites": [["Pt", "4c", 0.0069, 0.25, 0.1938], ["Si", "4c", 0.3223, 0.25, 0.9176]], "relaxed_in": "r²SCAN", "starting_structure": "a measured one from the Crystallography Open Database"}, "ground_state": {"method": "r²SCAN", "program": "dft", "energy_above_hull_meV_per_atom": 0, "magnetic_order": "none"}, "notes_on_the_results": {"notes": ["Its heat of solution on Si is 0.68 eV, counted from black P (space group Cmce; measured enthalpies start from red P or else from white P, which lies higher). That is for the growth of the host that favours the solute most, with a chemical potential, counted from the element at 0 K, of −0.44 eV for Si, in equilibrium with solid Pt₆Si₅ from the Materials Project. It would be 1.63 eV on Pt, in the growth that favours each. At saturation the heat on Si is 1.40 eV, with chemical potentials, counted from the elements at 0 K, of −0.72 eV for P and −0.44 eV for Si, in equilibrium with solid Pt₆Si₅ from the Materials Project and solid PtP₂ from the Materials Project. The higher that is, the less dissolves.", "Relaxing moves the nearest atoms: 6 Pt by 0.01 Å outwards on average; 2 Si by 0.05 Å outwards on average. By the cell's stress and the host's bulk modulus, each atom of P would swell the crystal by 1.0 Å³, or 7% of a mean atom's volume. No moment was put on the solute."]}, "run_times": {"this_property": ["Choice of a supercell: 3 s on 16 vCPUs (Intel Xeon).", "r²SCAN single point, 3 runs (8 atoms, 1,152 k-points): 19 to 21 s each on 4 vCPUs (AMD EPYC), summing to 59 s.", "r²SCAN single point, 4 runs (64 atoms): from 51 s (16 k-points, spin-polarised) to 2.5 min (144 k-points) on 16 vCPUs (AMD EPYC), summing to 6.7 min.", "r²SCAN relaxation in a fixed cell, 4 runs (64 atoms, 16 k-points): from 40 s (4 steps) to 97 s (13 steps) on 16 vCPUs (AMD EPYC), summing to 3.8 min.", "Together these used 2.9 vCPU-hours.", "Its runs, timed or not, include those on the perfect crystal, but not any shared ones behind its elements' energies and its competing phases."]}}